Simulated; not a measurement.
{"material": "amorphous Sc₁O₁.₀₉N₀.₂₇ on GaN", "family": "amorphous insulators on GaN and silicon carbide", "design": {"channel": "GaN", "host": "Sc", "guest": "Sc", "share": 0.5, "nitrogen": 0.2}, "what": "band alignment of amorphous Sc₁O₁.₀₉N₀.₂₇ on GaN(0001)", "method": "The line-up is the mean of 5 stacks in r²SCAN, and the insulator's edges are the median of 6 vibrating cells in dielectric-dependent PBE0. All were quenched with the learned potential PET-MAD. The channel's edges are HSE06's, with spin–orbit coupling. The code is our DFT code, but for the channel's lattice and spin–orbit shift and the permittivity, which are VASP's. The interfaces are abrupt, with no interlayer. A stack has a gap if r²SCAN gives it over 0.3 eV at its one k-point. The others are averaged in, and the barriers are unsound if they are the majority. VASP is version 6.6.1, in our patched build r9 for the channel, and our patched build r10 for the permittivity. Stacks and cells of the glass are tested by their structures, with limits of our own, and those that fail are left out of the means. A stack fails if no chain of bonds leads through its insulator, if it holds a molecule of N₂, or if it partly crystallised. A cell of the glass fails for either of the last two reasons, and also counts as partly crystallised if neighbouring cations' bond-order vectors q₆ overlap by over 0.5 on average. One with a bond between two anions is also run in r²SCAN on 2×2×2 k-points, and fails unless it has a gap of at least 0.5 eV there. Any that fail several tests are counted under only one. The method's own check against measurements was made without these tests. In 1 of the 6 cells of the glass that count, the relaxation stopped with a force of over 0.1 eV/Å left. The largest is 0.11 eV/Å. PET-MAD gives forces in two ways, as the gradient of its energy and by a quicker direct prediction, which needn't agree with it. The glass alone was quenched with the gradient. The stacks, and the glasses in the method's own check against measurements, were quenched with the direct forces. On average, the middles of the stacks' films are 81% as dense as the glass. The optical permittivity is from r²SCAN in VASP.", "check_against_measurements": {"summary": "Barriers for holes were compared with 18 photoemission values from three groups, mostly of simple oxides on GaN. A change of insulator within one group's values was 0.63 eV off, against 1.03 eV for predicting no change, but among the metal oxides alone it was hardly better than predicting no change. Barriers for electrons failed the same check (1.6 eV off, no better than no change), and oxynitrides, the interface's own dipole and the other properties are unchecked.", "properties": {"barrier for holes": {"bar": "missed, with an error in a change of 0.63 eV, where 0.5 was allowed and predicting no change gives 1.03", "least_change_taken_as_resolved": "0.65 eV"}}, "failed": {"barrier for electrons": "an error in a change of 1.63 eV, against a bar of 0.50 and 1.60 for predicting no change"}}, "known_limit": "Against 12 measured cases on GaN and SiC, ten of this method's conduction edges were within about 0.8 eV, as often high as low. MgO's was about 3 eV too low, and that of an oxide of Al and Ti 1.5 eV too high. So a change in the barrier for electrons between insulators was no better than predicting none.", "caveats": ["By our own rule, a cell is partly crystallised if its cations' strongest Bragg peak is over half a perfect crystal's. Glassy ones have 0.15 to 0.4 of it, and some lie between.", "The hybrid's gaps of these glasses can miss those of real films by about 2 eV either way. Silica's is 9.9 eV against a measured 8.9 (Afanas'ev and Stesmans, 2000), and MgO's barriers on GaN are 2.3 eV for holes and 0.1 for electrons, against a measured 1.2 and 2.8 (Supardan and colleagues, 2019)."], "percent_of_stacks_with_a_gap": null, "channel_gap_ev": 3.154, "values": {"electron_barrier_ev": null, "hole_barrier_ev": null, "insulator_gap_ev": 4.301, "density_g_cm3": 3.675, "optical_permittivity": 4.837}, "standard_errors_of_sampling": {"electron_barrier_ev": null, "hole_barrier_ev": null, "insulator_gap_ev": 0.068, "density_g_cm3": 0.021, "optical_permittivity": 0.045}, "tests_of_the_structures": {"stacks": {"calculated": 10, "passed": 5, "partly_crystallised": 5}, "cells_of_the_glass": {"calculated": 6, "passed": 6}}, "definitions": "The barrier for holes is the channel's valence edge less the insulator's, and that for electrons is the insulator's conduction edge less the channel's. By our own rule, the glass's valence edge passes over one filled level for every 20 anions, which in oxides usually puts it 0.2 to 0.7 eV under the highest, and with nitrogen can put it further. Its conduction edge passes over up to as many empty levels that are spread over fewer than ten atoms.", "notes_on_the_results": {"why_null": "Values of percent_of_stacks_with_a_gap, electron_barrier_ev and hole_barrier_ev that aren't known to be sound are left out."}, "run_times": ["r²SCAN and HSE06 on the channel's crystal in our DFT code (4 atoms): 11 s on 16 vCPUs (Intel Xeon).", "melt and quench of the insulator on the channel with PET-MAD, 10 runs (292 atoms): 821 to 1,884 s each on 16 vCPUs (AMD EPYC, Intel Xeon).", "r²SCAN relaxation of the stack in our DFT code, 10 runs (382 atoms): 404 to 891 s each on 16 vCPUs (AMD EPYC, Intel Xeon).", "melt, quench and vibrations of the glass with PET-MAD, on its energy's gradient, 6 runs (111 atoms): 4,230 to 4,331 s each on 4 vCPUs (AMD EPYC).", "r²SCAN relaxation of the glass in our DFT code, 6 runs (111 atoms): 90 to 473 s each on 16 vCPUs (AMD EPYC).", "levels of the glass in our DFT code, once with HSE06 and twice with dielectric-dependent PBE0, 6 runs (111 atoms): 248 to 349 s each on 16 vCPUs (AMD EPYC, Intel Xeon)."]}